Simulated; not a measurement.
{"material": "amorphous Zr₀.₆Y₀.₄O₁.₈ on monolayer MoS₂", "family": "amorphous insulators on monolayer channels", "design": {"channel": "MoS2", "host": "Zr", "guest": "Y", "share": 0.4, "nitrogen": 0}, "what": "one periodic stack of partly crystallised Zr₀.₆Y₀.₄O₁.₈ and monolayer MoS₂, with two interfaces", "formula": "Mo12Y16Zr24H8O76S24", "method": "A stack is periodic, with one perfect trigonal prismatic sheet of 12 formula units between the two faces of a film of the insulator. The film was melted and quenched alone by the learned potential PET-MAD, with every mass set to 25 u, and four hydrogens on each face, which extra anions balance (two H₂O in an oxide). Restraints kept it within 21 Å, the anions apart, and each hydrogen on an anion near its face. That potential, with D3's dispersion, laid the sheet on the film and set the stack's height. Then r²SCAN+rVV10 relaxed its atoms for up to about eight steps at Γ, and r²SCAN at one other k-point lined up the sheet and the film's middle by the potentials at their atoms. The insulator's edges are medians over 6 cells of the glass alone, which PET-MAD quenched and r²SCAN relaxed. They are from PBE0 with 1/ε∞ of exact exchange, in one snapshot of PET-MAD's zero-point and 300 K vibrations. The sheet is cut from the 2H crystal, as r²SCAN+rVV10 relaxes that. Its edges are the free sheet's in HSE06, each moved as spin–orbit coupling moves r²SCAN's. The code is our DFT code, but for the crystal, the spin–orbit shifts and the glass's ε∞, which are VASP's.", "check_against_measurements": {"summary": "This method failed its check, against 20 barriers for holes by photoemission on MoS₂ and WS₂ of one or more layers. A change of insulator was 1.31 eV off (root mean square), where 0.5 was allowed and predicting no change gives 1.28. The values were 1.0 eV off, and the worst, one each of TiO₂ and ZnO, 2.5 eV. Three changes of channel on silica were 0.95 eV off, against 0.57. Six conduction edges by internal photoemission were from 0.4 eV too low to 1.4 eV too high. These figures are from before hydrogen was tethered to the anions in the melt. The channel's gap, which the barrier for electrons subtracts, is unchecked, as are the density, the permittivity and the bonds.", "properties": {}}, "caveats": ["The barriers rest on the dipoles of the film's faces, which the potential and the assumed amount of hydrogen set, and the standard errors leave that out. The potential feels no long-range field, and nothing keeps a film unpolarised. So a stack's barriers are for the film's middle, between faces whose own can differ by 2 eV. An insulator that is grown on a sheet may meet it quite differently, and its screening of the sheet's gap isn't included.", "A stack has a gap if r²SCAN gives it over 0.3 eV at its one k-point. The others are averaged in, and the mean is unsound if they are the majority.", "By our own rule, a cell is partly crystallised if its cations' strongest Bragg peak is over half a perfect crystal's. Glassy ones have 0.15 to 0.4 of it, and some lie between.", "The hybrid's gaps of these glasses can miss those of real films by about 2 eV either way. Silica's is 9.9 eV against a measured 8.9 (Afanas'ev and Stesmans, 2000).", "The quick quench leaves defects in some films, such as molecules of water, or silicon with under four anions."], "against_photoemission": "This very pair wasn't compared. In the check's ZrO₂ on monolayer MoS₂, the barrier for holes is 1.51 eV below one group's measured value. In the check's ZrO₂ on multilayer MoS₂, the barrier for holes is 0.23 eV above one group's measured value. Those two groups' measurements conflict by about 1.7 eV, once the calculated change with thickness is allowed for. This design may miss by another amount.", "this_stack": {"electron_barrier_ev": 2.876, "hole_barrier_ev": 0.727, "r2scan_gap_at_one_k_point_ev": 1.724}, "mean_of_all_stacks": {"electron_barrier_ev": 2.706, "hole_barrier_ev": 0.896, "percent_with_a_gap": 100.0}, "partly_crystallised": true, "strongest_bragg_peak_of_the_cations": 0.527, "closest_pair_across_without_hydrogen": {"atoms": "S–O", "angstrom": 2.82}, "hydrogens_on_no_anion": 0, "oxygens_with_two_or_more_hydrogens": 0, "quench_ps": 14.4, "structure_from_learned_potential": {"lattice_angstrom": [[11.0, 0.0, 0.0], [-5.5, 9.526, 0.0], [0.0, 0.0, 23.998]], "sites_fractional": [["Mo", 0.1683, 0.6909, 0.0625], ["S", 0.8364, 0.3579, 0.9959], ["S", 0.8356, 0.3614, 0.1245], ["Mo", 0.3346, 0.0242, 0.0622], ["S", 0.0045, 0.6936, 0.9966], ["S", 1.0, 0.6907, 0.1263], ["Mo", 0.1673, 0.1907, 0.0637], ["S", 0.8364, 0.8577, 0.9962], ["S", 0.8347, 0.8569, 0.1258], ["Mo", 0.3346, 0.5274, 0.0642], ["S", 0.0032, 0.1918, 0.9975], ["S", 0.9956, 0.1897, 0.1265], ["Mo", 0.5009, 0.858, 0.0613], ["S", 0.1702, 0.5257, 0.998], ["S", 0.1663, 0.5245, 0.1282], ["Mo", 0.5033, 0.359, 0.0621], ["S", 0.169, 0.0264, 0.9979], ["S", 0.1683, 0.0237, 0.1279], ["Mo", 0.6688, 0.6907, 0.0609], ["S", 0.3334, 0.3615, 0.0011], ["S", 0.3378, 0.3599, 0.1277], ["Mo", 0.8334, 0.0229, 0.0609], ["S", 0.4992, 0.69, 0.9973], ["S", 0.5061, 0.6962, 0.1267], ["Mo", 0.6686, 0.1909, 0.0608], ["S", 0.3338, 0.8578, 0.9972], ["S", 0.3359, 0.8584, 0.127], ["Mo", 0.8359, 0.526, 0.06], ["S", 0.5005, 0.1914, 0.9969], ["S", 0.5034, 0.1919, 0.1266], ["Mo", 0.0029, 0.8582, 0.0618], ["S", 0.6669, 0.5238, 0.9954], ["S", 0.6718, 0.5253, 0.1251], ["Mo", 0.0025, 0.3594, 0.0617], ["S", 0.6673, 0.0232, 0.9958], ["S", 0.6673, 0.0227, 0.1255], ["O", 0.8929, 0.8882, 0.3941], ["Zr", 0.9713, 0.8124, 0.7344], ["O", 0.1305, 0.9444, 0.3002], ["Zr", 0.6765, 0.7113, 0.4154], ["O", 0.5894, 0.4919, 0.3855], ["Zr", 0.6789, 0.8666, 0.6841], ["O", 0.1186, 0.9952, 0.6912], ["O", 0.457, 0.0336, 0.3748], ["O", 0.5942, 0.5862, 0.2328], ["O", 0.0614, 0.2784, 0.7008], ["Zr", 0.0343, 0.1186, 0.4138], ["O", 0.8811, 0.1697, 0.421], ["O", 0.2703, 0.8152, 0.5975], ["O", 0.422, 0.7327, 0.5416], ["O", 0.7015, 0.0556, 0.321], ["O", 0.7781, 0.17, 0.8363], ["Zr", 0.5882, 0.9709, 0.8152], ["Zr", 0.5012, 0.9495, 0.5627], ["Zr", 0.9902, 0.8137, 0.4665], ["O", 0.8611, 0.7215, 0.8088], ["O", 0.4212, 0.0044, 0.2646], ["O", 0.6308, 0.6803, 0.7243], ["O", 0.4801, 0.5585, 0.6326], ["Y", 0.3498, 0.1878, 0.7136], ["O", 0.3086, 0.0865, 0.5318], ["O", 0.5963, 0.855, 0.4124], ["Y", 0.3727, 0.7292, 0.4501], ["Zr", 0.6544, 0.5568, 0.6556], ["Zr", 0.3204, 0.8239, 0.6905], ["Zr", 0.0075, 0.0943, 0.669], ["Zr", 0.6361, 0.5055, 0.2996], ["Zr", 0.9232, 0.8697, 0.3113], ["O", 0.4057, 0.6856, 0.2628], ["O", 0.2231, 0.6119, 0.6685], ["Zr", 0.2508, 0.534, 0.3087], ["O", 0.4805, 0.2877, 0.2969], ["Y", 0.2829, 0.4467, 0.6723], ["O", 0.0212, 0.1043, 0.3291], ["O", 0.5001, 0.0478, 0.8681], ["O", 0.8251, 0.9244, 0.2514], ["O", 0.1256, 0.7654, 0.7247], ["O", 0.3169, 0.4123, 0.3448], ["O", 0.9825, 0.2357, 0.5345], ["O", 0.382, 0.3766, 0.5174], ["O", 0.819, 0.3415, 0.501], ["Y", 0.9852, 0.5313, 0.6896], ["Zr", 0.1764, 0.259, 0.547], ["Y", 0.2654, 0.8623, 0.3306], ["Y", 0.935, 0.5042, 0.3191], ["O", 0.8645, 0.6499, 0.6851], ["O", 0.529, 0.9034, 0.6474], ["O", 0.6867, 0.0202, 0.5318], ["O", 0.6637, 0.723, 0.3261], ["O", 0.7335, 0.7738, 0.4952], ["O", 0.99, 0.4959, 0.5978], ["Y", 0.1756, 0.953, 0.5995], ["O", 0.1591, 0.5718, 0.4903], ["O", 0.0253, 0.7931, 0.5426], ["O", 0.8244, 0.6412, 0.4364], ["Y", 0.8384, 0.9588, 0.5493], ["O", 0.737, 0.4028, 0.2743], ["O", 0.4415, 0.8563, 0.7548], ["Zr", 0.3515, 0.0617, 0.4495], ["Y", 0.6061, 0.6239, 0.8134], ["Zr", 0.1872, 0.6082, 0.574], ["O", 0.4375, 0.9499, 0.4799], ["O", 0.5747, 0.4133, 0.8354], ["O", 0.2798, 0.143, 0.8005], ["Y", 0.9178, 0.1648, 0.2653], ["Y", 0.7275, 0.4158, 0.4394], ["Zr", 0.4719, 0.2037, 0.8392], ["O", 0.4975, 0.2729, 0.4552], ["O", 0.8594, 0.6608, 0.3101], ["O", 0.9484, 0.4749, 0.4062], ["O", 0.5573, 0.3465, 0.6686], ["Y", 0.6086, 0.1405, 0.6875], ["O", 0.3662, 0.0233, 0.6658], ["O", 0.215, 0.4381, 0.5831], ["O", 0.2635, 0.6654, 0.3675], ["O", 0.2536, 0.164, 0.3998], ["O", 0.0481, 0.0621, 0.5895], ["O", 0.0259, 0.0173, 0.4837], ["O", 0.5924, 0.1613, 0.5911], ["O", 0.1734, 0.8755, 0.4214], ["Y", 0.4835, 0.2841, 0.5775], ["O", 0.6993, 0.267, 0.3716], ["O", 0.6534, 0.5036, 0.5738], ["O", 0.6147, 0.8193, 0.8404], ["O", 0.8765, 0.9327, 0.7211], ["O", 0.3818, 0.5219, 0.8519], ["Zr", 0.6093, 0.7632, 0.2534], ["Zr", 0.258, 0.3124, 0.8224], ["O", 0.0616, 0.2504, 0.8155], ["O", 0.3316, 0.2478, 0.8937], ["Zr", 0.6035, 0.1904, 0.2979], ["O", 0.3461, 0.3821, 0.7474], ["O", 0.7211, 0.7843, 0.6156], ["Y", 0.8309, 0.2629, 0.5855], ["O", 0.8242, 0.306, 0.6807], ["O", 0.8238, 0.059, 0.6344], ["Y", 0.252, 0.1878, 0.3037], ["O", 0.0428, 0.3896, 0.2959], ["O", 0.7168, 0.0528, 0.7416], ["O", 0.9723, 0.45, 0.7727], ["O", 0.1517, 0.245, 0.2378], ["O", 0.7348, 0.1865, 0.2323], ["O", 0.1639, 0.3154, 0.4524], ["O", 0.2785, 0.2485, 0.6274], ["O", 0.5205, 0.1717, 0.7624], ["Zr", 0.9977, 0.3779, 0.4641], ["Zr", 0.6655, 0.0577, 0.3998], ["Zr", 0.3878, 0.3779, 0.4282], ["O", 0.4713, 0.5917, 0.4491], ["Zr", 0.9141, 0.2577, 0.7664], ["O", 0.1383, 0.6685, 0.2755], ["Y", 0.5403, 0.6171, 0.5453], ["H", 0.4111, 0.9849, 0.2252], ["H", 0.1301, 0.6798, 0.2361], ["H", 0.7537, 0.2581, 0.2048], ["H", 0.1894, 0.273, 0.2008], ["H", 0.8847, 0.6584, 0.8274], ["H", 0.3901, 0.3292, 0.9161], ["H", 0.8, 0.209, 0.8731], ["H", 0.3525, 0.5881, 0.8616]]}, "structure_after_r2scan": {"lattice_angstrom": [[11.0, 0.0, 0.0], [-5.5, 9.526, 0.0], [0.0, 0.0, 23.998]], "sites_fractional": [["Mo", 0.185, 0.7272, 0.0574], ["S", 0.8524, 0.3935, 0.9911], ["S", 0.8513, 0.394, 0.1212], ["Mo", 0.352, 0.0608, 0.0567], ["S", 0.0197, 0.7278, 0.9915], ["S", 0.0173, 0.7267, 0.1221], ["Mo", 0.1848, 0.227, 0.0581], ["S", 0.8518, 0.8923, 0.991], ["S", 0.8529, 0.8947, 0.1212], ["Mo", 0.3521, 0.5622, 0.0601], ["S", 0.0203, 0.228, 0.9916], ["S", 0.0138, 0.2256, 0.1214], ["Mo", 0.5184, 0.8937, 0.0564], ["S", 0.1877, 0.5615, 0.9929], ["S", 0.1825, 0.5603, 0.1235], ["Mo", 0.5191, 0.3944, 0.0581], ["S", 0.1852, 0.0619, 0.9921], ["S", 0.1855, 0.0591, 0.1223], ["Mo", 0.6859, 0.727, 0.057], ["S", 0.3511, 0.3979, 0.9956], ["S", 0.3523, 0.3934, 0.1242], ["Mo", 0.851, 0.0594, 0.0555], ["S", 0.5167, 0.7248, 0.9927], ["S", 0.5228, 0.7313, 0.1236], ["Mo", 0.6851, 0.2263, 0.0562], ["S", 0.3509, 0.8933, 0.9916], ["S", 0.3525, 0.8945, 0.1218], ["Mo", 0.8519, 0.5606, 0.0561], ["S", 0.5186, 0.2284, 0.9919], ["S", 0.5195, 0.2264, 0.1223], ["Mo", 0.019, 0.894, 0.0568], ["S", 0.6839, 0.5599, 0.9915], ["S", 0.688, 0.5611, 0.1217], ["Mo", 0.0186, 0.3942, 0.0568], ["S", 0.684, 0.0593, 0.9904], ["S", 0.6849, 0.0586, 0.1203], ["O", 0.8829, 0.8639, 0.3971], ["Zr", 0.9655, 0.8067, 0.7344], ["O", 0.1167, 0.9208, 0.3037], ["Zr", 0.666, 0.6959, 0.4216], ["O", 0.583, 0.4806, 0.3893], ["Zr", 0.6775, 0.8623, 0.6864], ["O", 0.1171, 0.989, 0.6902], ["O", 0.4461, 0.0249, 0.3702], ["O", 0.5834, 0.5711, 0.2344], ["O", 0.0592, 0.2747, 0.6978], ["Zr", 0.0217, 0.095, 0.4176], ["O", 0.8675, 0.1466, 0.4249], ["O", 0.268, 0.8084, 0.602], ["O", 0.4093, 0.7367, 0.5392], ["O", 0.6835, 0.0357, 0.322], ["O", 0.775, 0.168, 0.8353], ["Zr", 0.586, 0.9658, 0.8172], ["Zr", 0.4932, 0.9544, 0.5621], ["Zr", 0.9984, 0.7929, 0.4671], ["O", 0.8681, 0.7194, 0.8108], ["O", 0.4078, 0.9934, 0.2622], ["O", 0.6411, 0.6804, 0.7291], ["O", 0.4854, 0.5852, 0.6397], ["Y", 0.347, 0.183, 0.7156], ["O", 0.3381, 0.0547, 0.5352], ["O", 0.59, 0.8384, 0.4107], ["Y", 0.3655, 0.7216, 0.4487], ["Zr", 0.654, 0.5615, 0.6561], ["Zr", 0.3176, 0.8174, 0.6914], ["Zr", 0.0074, 0.0887, 0.6681], ["Zr", 0.6209, 0.4874, 0.3022], ["Zr", 0.9094, 0.8465, 0.3144], ["O", 0.3918, 0.6696, 0.2629], ["O", 0.2184, 0.6057, 0.6701], ["Zr", 0.2395, 0.5165, 0.3093], ["O", 0.4671, 0.2716, 0.3019], ["Y", 0.2822, 0.4456, 0.6735], ["O", 0.0078, 0.0817, 0.3333], ["O", 0.5022, 0.0477, 0.871], ["O", 0.8125, 0.9031, 0.2534], ["O", 0.1232, 0.7626, 0.7247], ["O", 0.3065, 0.3927, 0.3438], ["O", 0.9836, 0.2347, 0.5372], ["O", 0.3707, 0.3491, 0.5165], ["O", 0.8138, 0.3297, 0.5023], ["Y", 0.983, 0.5244, 0.6921], ["Zr", 0.1732, 0.2576, 0.5496], ["Y", 0.2573, 0.8427, 0.3287], ["Y", 0.9184, 0.4782, 0.3194], ["O", 0.8604, 0.6394, 0.6863], ["O", 0.5286, 0.9009, 0.6471], ["O", 0.684, 0.0163, 0.5383], ["O", 0.6513, 0.7037, 0.3294], ["O", 0.6911, 0.7532, 0.5014], ["O", 0.9879, 0.4837, 0.6003], ["Y", 0.1751, 0.9443, 0.6004], ["O", 0.1505, 0.559, 0.4904], ["O", 0.0418, 0.7723, 0.5421], ["O", 0.8136, 0.6286, 0.4481], ["Y", 0.8253, 0.9392, 0.5526], ["O", 0.7203, 0.3856, 0.2742], ["O", 0.4398, 0.8537, 0.7564], ["Zr", 0.3563, 0.0509, 0.4473], ["Y", 0.6146, 0.6231, 0.8168], ["Zr", 0.1804, 0.6067, 0.5737], ["O", 0.4746, 0.9632, 0.47], ["O", 0.5853, 0.4134, 0.8391], ["O", 0.2816, 0.1422, 0.8033], ["Y", 0.9005, 0.1403, 0.2708], ["Y", 0.7218, 0.4036, 0.4413], ["Zr", 0.4762, 0.2046, 0.841], ["O", 0.4909, 0.259, 0.4528], ["O", 0.8464, 0.6381, 0.3156], ["O", 0.9411, 0.4637, 0.407], ["O", 0.5498, 0.348, 0.6701], ["Y", 0.605, 0.1307, 0.69], ["O", 0.3653, 0.0214, 0.6662], ["O", 0.2381, 0.4525, 0.5798], ["O", 0.2545, 0.6483, 0.3673], ["O", 0.241, 0.1426, 0.4019], ["O", 0.0471, 0.0531, 0.5877], ["O", 0.0163, 0.9861, 0.4854], ["O", 0.5965, 0.1625, 0.5955], ["O", 0.1819, 0.8531, 0.4228], ["Y", 0.4827, 0.2757, 0.5815], ["O", 0.696, 0.2547, 0.372], ["O", 0.6311, 0.4988, 0.5747], ["O", 0.6131, 0.8154, 0.8434], ["O", 0.88, 0.9356, 0.7235], ["O", 0.3863, 0.5179, 0.8536], ["Zr", 0.5975, 0.7463, 0.258], ["Zr", 0.2555, 0.3087, 0.8236], ["O", 0.0591, 0.239, 0.8139], ["O", 0.3419, 0.2562, 0.8963], ["Zr", 0.5917, 0.1726, 0.2996], ["O", 0.3399, 0.3762, 0.7485], ["O", 0.7436, 0.7858, 0.6231], ["Y", 0.8276, 0.2515, 0.5887], ["O", 0.8214, 0.2971, 0.6849], ["O", 0.8223, 0.0536, 0.6358], ["Y", 0.2383, 0.1636, 0.3058], ["O", 0.033, 0.3679, 0.2966], ["O", 0.7123, 0.0412, 0.7429], ["O", 0.9756, 0.4431, 0.7745], ["O", 0.1256, 0.1996, 0.237], ["O", 0.7327, 0.1796, 0.2335], ["O", 0.1516, 0.2967, 0.4529], ["O", 0.274, 0.2468, 0.6273], ["O", 0.5184, 0.1681, 0.7641], ["Zr", 0.9915, 0.3651, 0.4648], ["Zr", 0.6527, 0.0405, 0.4039], ["Zr", 0.3772, 0.3619, 0.4271], ["O", 0.447, 0.5709, 0.4494], ["Zr", 0.9121, 0.2503, 0.7652], ["O", 0.1222, 0.6448, 0.2756], ["Y", 0.4973, 0.5905, 0.5473], ["H", 0.3986, 0.9755, 0.2227], ["H", 0.1166, 0.6554, 0.2359], ["H", 0.7562, 0.2616, 0.2112], ["H", 0.1653, 0.2391, 0.2013], ["H", 0.8939, 0.6569, 0.8288], ["H", 0.4092, 0.3472, 0.9109], ["H", 0.7934, 0.211, 0.8715], ["H", 0.3603, 0.5883, 0.86]]}, "definitions": "The barrier for holes is the channel's valence edge less the insulator's, and that for electrons is the insulator's conduction edge less the channel's. By our own rule, the glass's valence edge passes over one filled level for every 20 anions, which in oxides usually puts it 0.2 to 0.7 eV under the highest, and with nitrogen can put it further. Its conduction edge passes over up to as many empty levels that are spread over fewer than ten atoms.", "run_times": ["r²SCAN and HSE06 on the channel in our DFT code, 2 runs (3 to 12 atoms): 8 to 30 s each on 16 vCPUs (AMD EPYC, Intel Xeon).", "melt, quench and vibrations of the glass with PET-MAD, 6 runs (98 atoms): 1,517 to 1,562 s each on 4 vCPUs (AMD EPYC).", "r²SCAN relaxation of the glass in our DFT code, 6 runs (98 atoms): 111 to 409 s each on 16 vCPUs (AMD EPYC).", "levels of the glass in our DFT code, once with HSE06 and twice with dielectric-dependent PBE0, 6 runs (98 atoms): 197 to 481 s each on 16 vCPUs (AMD EPYC, Intel Xeon).", "melt and quench of the film with PET-MAD, 16 runs (124 atoms): 1,610 to 2,078 s each on 4 vCPUs (AMD EPYC).", "relaxation of the sheet on the film with PET-MAD and D3, 16 runs (160 atoms): 314 to 682 s each on 4 vCPUs (AMD EPYC, Intel Xeon).", "r²SCAN+rVV10 relaxation of the stack in our DFT code, 16 runs (160 atoms): 63 to 151 s each on 16 vCPUs (AMD EPYC, Intel Xeon)."]}